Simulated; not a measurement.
{"formula": "MgZr2Rh5B2", "space_group": "P4/mbm", "property": "electric field gradients and quadrupole couplings", "method": {"name": "r²SCAN", "program": "dft", "known_error": "In our tests on 74 crystals, 83 quadrupole couplings of various elements lay typically 10% from the measured ones, and within 25% four times in five, though small ones can be far off."}, "notes": ["The gradients are for atoms at rest. Vzz is the tensor's principal value of largest size. A coupling is the size of eQVzz/h, for the isotope's tabulated quadrupole moment Q (Stone, IAEA, INDC(NDS)-0833, 2021). A site's number counts its element's sites in the structure's order."], "caution": "Some of these results are doubtful; see the notes after them.", "values": {"sites": {"Mg": {"Vzz_1e21_V_per_m2": 0.34, "asymmetry": 0.0, "isotope": "25Mg", "quadrupole_coupling_size_MHz": 1.63, "highest_NQR_line_MHz": 0.488}, "Zr": {"Vzz_1e21_V_per_m2": -3.27, "asymmetry": 0.76, "isotope": "91Zr", "quadrupole_coupling_size_MHz": 13.9, "highest_NQR_line_MHz": 3.83}, "Rh1": {"Vzz_1e21_V_per_m2": -6.78, "asymmetry": 0.25}, "Rh2": {"Vzz_1e21_V_per_m2": -3.33, "asymmetry": 0.64}, "B": {"Vzz_1e21_V_per_m2": -0.31, "asymmetry": 0.81, "Vzz_axis": "along c", "isotope": "11B", "quadrupole_coupling_size_MHz": 0.301, "highest_NQR_line_MHz": 0.166}}}, "structure": {"cell": {"a": 9.332, "c": 3.15}, "sites": [["Mg", "2a", 0, 0, 0], ["Zr", "4g", 0.176, 0.676, 0], ["Rh", "2c", 0, 0.5, 0.5], ["Rh", "8j", 0.0709, 0.2217, 0.5], ["B", "4g", 0.3768, 0.8768, 0]], "relaxed_in": "r²SCAN", "starting_structure": "a calculated one from the Alexandria database"}, "ground_state": {"method": "r²SCAN", "program": "dft", "energy_above_hull_meV_per_atom": 21, "magnetic_order": "none"}, "notes_on_the_results": {"notes": ["By Löwdin's projections, B's p orbital along the axis of Vzz holds 0.88 electrons, and the two across it 0.88 each on average. These counts move charge from anions to cations, so they compare only between sites with like neighbours, and to about 0.03 electron. In our tests an imbalance of under 0.2 electron followed the gradient poorly.", "At Mg, Zr, Rh1 and Rh2, a coarser mesh of k-points may change the gradient by up to a quarter, or by 0.04 × 10²¹ V/m² where it is small.", "Where the asymmetry is near 1, Vzz's sign and axis say little."]}, "run_times": {"this_property": ["r²SCAN single point with electric field gradients, 2 runs (20 atoms): 11 s (324 k-points) and 12 s (650 k-points) on 16 vCPUs (AMD EPYC).", "r²SCAN single point (20 atoms, 324 k-points): 21 s on 16 vCPUs (Intel Xeon).", "Together these used 12 vCPU-minutes."]}}